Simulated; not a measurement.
{"title": "GeCl₂ leaving (*Si)GeCl₃, on Si₀.₅Ge₀.₅(100)-(2×1), with one Cl on each dimer atom (after 2 HCl), at site 2", "sort": "elimination of a divalent product", "process": "chemical etching, by neutral molecules or atoms in a vacuum, with no ions, light or solvent", "equation": "(*Si)GeCl₃ → *SiCl + GeCl₂(g)", "notation": "A star marks an atom that is bound to the rest of the solid, a dot a dangling bond, and (g) one molecule or atom in the gas.", "surface": "Si₀.₅Ge₀.₅(100)-(2×1), with one Cl on each dimer atom. The surface had already been through (*Si)₂(*SiCl)GeCl + HCl(g) → (*Si)₂GeCl₂ + *SiHCl. Then came (*Si)₂GeCl₂ + HCl(g) → (*Si)GeCl₃ + *SiH. Each earlier step gave the lowest such product that a search found, whatever its barrier.", "series": [{"series": "A surface atom hands back one end group and leaves with two (the atom's end groups: Cl₃; the atom's bonds to the solid: 1; the earlier steps: 2 × HCl; the group that moves: Cl)", "what_changes": "the surface and its site", "here": "Si₀.₅Ge₀.₅(100)-(2×1), with one Cl on each dimer atom; site 2; (*Si)GeCl₃"}], "method": {"slab": "The slab was cut from the bulk crystal, with 7 atomic layers and an H-capped back. The lowest 2 layers and their H are held. For this record DFT relaxed all but the 32 held atoms of the slab's 84 (Ge₂₈Si₂₈H₁₈Cl₁₀), in a periodic cell of 11.07 by 11.07 Å at 90° (1.22 nm²) that is 27.5 Å high. The cell's sides and the held atoms' places were set beforehand, with our DFT code, another plane-wave PAW code.", "dft": "Plane-wave PAW DFT in VASP 6.6.1, with a cutoff of 500 eV, a 2×2 mesh of k-points shifted from Γ by 0.5 and 0.5 of a step, Gaussian smearing of 0.01 eV and a dipole correction. Each gas is one molecule in a box, at the same cutoff. The PAW datasets are VASP's Cl_h, Ge_GW, Ge_d, H_GW and Si, whose projectors are applied in real space on slabs. Of an element's two, the one with the d shell as valence is for its atoms in the bonds that the search named, those that leave, those bound to N, O or F before the step, and a gas's. Structures were converged on r²SCAN+rVV10's own forces, to 0.03 eV/Å unless a doubt says otherwise, by our optimiser, in which a learned potential only chooses the next point. Each energy is then a single point from a fresh start, with its total moment held at a whole number. Where a closed shell on a slab had orbitals that polarise easily, or a narrow gap, a start with opposed moments was tried too, and a triplet if that won, if the gap was narrow or, in r²SCAN+rVV10, if one atom had filled and empty levels close together. A molecule with a small gap was tried at other total moments. Other methods began from r²SCAN+rVV10's moments, and on a slab kept an open shell's total. The lowest state is given, and that search can miss a lower one. The values in HSE06-D3(BJ), rev-vdW-DF2 and RPBE are such single points on r²SCAN+rVV10's structures, and not those methods' own minima or saddles. RPBE has no dispersion term, so can put a state that dispersion binds, as it does a large adsorbed molecule, far too high. Short launches in RPBE start each run, seed its spins, and print the charges of r²SCAN+rVV10's orbitals, which they then hold still. Their energies and forces, of which VASP can warn, aren't used. HSE06's exact exchange is on VASP's coarser grid (PRECFOCK = Fast), which by an estimate puts about 1% of such cases off by 0.02 to 0.05 eV, or over 10% of a small value.", "search": "Paths were searched with the potential PET-MAD (PET-MAD-S 1.6, learned from r²SCAN without spin), with D3(BJ) added. From 3 choices of reacting atoms it relaxed 98 poses with the bonds half made, tried to climb from 4 of them to saddles, and drove the bonds from 10 other starts, and found 14 paths, repeats included. 5 of the lowest paths were then tried in DFT. The record gives the lowest, preferring those without side reactions. Each saddle has a negative curvature in DFT, and was followed down on both sides. A lower path, or another reaction altogether, may exist. Beside those counts, a second search from 23 new starts, with another learned potential, offered DFT two further paths. The lowest product was also sought by a second search, from new starts.", "clusters": "A value “on a cluster” is the slab's in HSE06-D3(BJ), plus the named method's less HSE06-D3(BJ)'s on H13Cl3Ge5Si3, which is cut from each structure around the reacting atoms, with H on its 12 cut bonds. A gas is its own cluster. Those runs are PySCF's, all-electron and scalar-relativistic (X2C), with density fitting and no counterpoise correction. The functionals are in x2c-TZVPPall with added diffuse functions, and the VV10 and rVV10 terms are evaluated on densities that were converged without them. Whatever the cluster leaves out, such as most of a molecule's binding by dispersion, stays the hybrid's. As a test of the cut, the change from r²SCAN+rVV10 to HSE06-D3(BJ) in the barrier differs by 0.02 eV between cluster and slab, or 2% of that value. In six steps of deposition, ωB97M-V's values on a cluster lay a mean 0.07 eV (6%) from its values on the whole slab in our DFT code, mostly binding more, and 0.19 eV (25%) for one adsorption.", "zero_point_terms": "They are harmonic, from the vibrations of 8 atoms at and around the reacting bonds, with all the others held. DFT's are from central differences of 0.03 Å, which soften the turning of an X–H, so that a free H₂'s or HF's reads up to about 200i cm⁻¹. "}, "known_errors": ["Against seven measured activation energies of eliminations from silanes, halodisilanes and germanes in the gas, r²SCAN+rVV10 with zero-point terms was off by 0.18 eV on average (8%), and missed our mark on the changes between like reactions (0.28 eV off, or about 100% of their mean size). On those molecules ωB97M-V (7%) and CCSD(T) (5%) met our marks. Taking SiF₂, SiCl₂, GeCl₂ or GeBr₂ out of a whole dimer on a perfect (100) terrace needed about twice the energy that their measured desorption temperatures imply (2.1 eV or 93% more, for an assumed prefactor of 10¹⁴ per second), which missed our mark, so a real face probably loses them by another route. These checks, and any counts of repeated searches, are from calculations in our DFT code, another code. The quickest 26 of 28 steps that were searched afresh in both codes had the same sort of outcome, though in one a search found only a part of the path. Their r²SCAN+rVV10 barriers and other energies differed by a mean 0.018 eV (under 2%), and by at most 0.05 eV but for two reaction energies (0.13 and 0.28 eV), whose searches probably found different products. The other 2 weren't compared.", "In a random 44 steps with a whole barrier, a harder search from another seed moved that by a mean 0.04 eV (3%), and lowered no highest saddle by over 0.05 eV, but in two it found only a barrier 0.3 or 0.5 eV (5 or 48%) higher. Of eight with a partial or stray path, it lowered one by 1.05 eV (75% of those barriers' mean). Of 11 with no barrier, it gave a saddle in one. ", "Energies are electronic ones, extrapolated to no smearing, with no zero-point, thermal or entropy terms and no spin–orbit coupling. They hold for this slab and coverage, and the slab's size wasn't varied for this case.", "A surface that earlier steps prepared may not be in its lowest form. ", "The earlier steps leave the group in a pit, where its neighbours' new atoms can press on it, and its leaving relieves that strain. "], "doubts": ["The alloy is one random arrangement, with each layer half Ge and every dimer Si–Ge, whereas Ge gathers at a real face.", "Some of these results are doubtful; see the notes after them."], "reacting_bonds": {"mechanism_searched": "The reacting Ge atom hands Cl to the Si atom below it, and leaves.", "site_and_mechanism": "directly", "bonds_to_form": ["Si47–Cl83"], "bonds_to_break": ["Ge50–Cl83", "Ge50–Si47"]}, "outcome": "One saddle was found on the path.", "values": [{"quantity": "barrier", "definition": "The energy of the saddle less that of the surface before the step.", "eV": {"r²SCAN+rVV10": 0.87, "HSE06-D3(BJ)": 0.93, "rev-vdW-DF2": 0.63, "RPBE": 0.63, "ωB97M-V on a cluster": 1.0}}, {"quantity": "reverse barrier", "definition": "The energy of the saddle less that of the path's end.", "eV": {"r²SCAN+rVV10": 0.99, "HSE06-D3(BJ)": 1.07, "rev-vdW-DF2": 0.96, "RPBE": 1.7, "ωB97M-V on a cluster": 1.32}}, {"quantity": "reaction energy", "definition": "The energy of the products apart less that of the surface before the step. It's negative where the step releases energy. The surface after was relaxed from this path's end, and may not be in its lowest form.", "eV": {"r²SCAN+rVV10": 0.27, "HSE06-D3(BJ)": 0.39, "rev-vdW-DF2": 0.02, "RPBE": -1.36, "ωB97M-V on a cluster": 0.15}}, {"quantity": "reaction energy before anything leaves", "definition": "The energy of the path's end less that of the surface before the step.", "eV": {"r²SCAN+rVV10": -0.12, "HSE06-D3(BJ)": -0.15, "rev-vdW-DF2": -0.33, "RPBE": -1.08, "ωB97M-V on a cluster": -0.32}}, {"quantity": "desorption energy of what leaves", "definition": "The energy of the products apart less that of the path's end. It includes the surface's relaxation afterwards, and no barrier to it was searched for.", "eV": {"r²SCAN+rVV10": 0.39, "HSE06-D3(BJ)": 0.53, "rev-vdW-DF2": 0.35, "RPBE": -0.28, "ωB97M-V on a cluster": 0.46}}], "notes": ["A separate search over sites and conformers found no product of this equation alone that lies more than 0.05 eV below this path's."], "states": {"about": "All of these are r²SCAN+rVV10's, unless a key names another method. An atom's number is its place in the cell, and a bonded neighbour is any atom within about 1.3 times the sum of the covalent radii, which at a saddle can be a mere contact. Energies count from the surface before the step, with any arriving gas far away. An imaginary wavenumber is from DFT's curvature along a direction that the optimiser's model gave, so its size is roughly a lower limit. A slab's gap and edges are those of the whole thin slab at its k-points, surface states and underside included, so they aren't the material's own. Those points omit Γ, so they can overstate even the slab's gap, and serve only to compare states. Where a molecule has no bound empty level, its LUMO is a state of its box. The dipole is the whole cell's, and is positive where its positive end is on top. Bader's charges are left out where their basins were doubtful, and on a slab with covalent bonds between like atoms, where their signs can mislead. Hirshfeld's are on another scale, and are usually several times smaller. ", "in_order": [{"state": "the surface before the step", "is": "a minimum", "energy_eV": 0.0, "lengths_Å": {"Si47–Cl83": 4.14, "Ge50–Cl83": 2.15, "Ge50–Si47": 2.43}, "bonded_neighbours_Å": {"Si47": "Si55 2.38, Ge39 2.42, Ge38 2.43, Ge50 2.43", "Ge50": "Cl81 2.15, Cl83 2.15, Cl74 2.15, Si47 2.43", "Cl83": "Ge50 2.15"}, "hirshfeld_charges_e": {"Si47": 0.03, "Ge50": 0.29, "Cl83": -0.08}, "gap_eV": {"r²SCAN+rVV10": 1.59, "HSE06-D3(BJ)": 2.0}, "band_edges_from_the_vacuum_eV": {"r²SCAN+rVV10": {"highest_filled": -6.34, "lowest_empty": -4.75}, "HSE06-D3(BJ)": {"highest_filled": -6.61, "lowest_empty": -4.61}}, "dipole_e_Å": -0.91}, {"state": "the path's start", "is": "a minimum", "energy_eV": 0.0, "lengths_Å": {"Si47–Cl83": 3.49, "Ge50–Cl83": 2.15, "Ge50–Si47": 2.44}}, {"state": "the saddle", "is": "a saddle", "energy_eV": 0.87, "lengths_Å": {"Si47–Cl83": 2.24, "Ge50–Cl83": 2.69, "Ge50–Si47": 2.65}, "angles_deg": {"Ge50–Cl83–Si47": 64, "Ge50–Si47–Cl83": 66}, "bonded_neighbours_Å": {"Si47": "Cl83 2.24, Si55 2.35, Ge39 2.45, Ge38 2.52", "Ge50": "H82 1.93, Cl74 2.16, Cl81 2.17, Cl83 2.69", "Cl83": "Si47 2.24, Ge50 2.69"}, "hirshfeld_charges_e": {"Si47": 0.07, "Ge50": 0.28, "Cl83": -0.07}, "gap_eV": {"r²SCAN+rVV10": 1.43, "HSE06-D3(BJ)": 1.81}, "dipole_e_Å": -0.88, "other_bonds_since_the_reactants": "Ge50–H82 formed"}, {"state": "the path's end", "is": "a minimum", "energy_eV": -0.12, "lengths_Å": {"Si47–Cl83": 2.08, "Ge50–Cl83": 3.74, "Ge50–Si47": 4.83}, "bonded_neighbours_Å": {"Si47": "Cl83 2.08, Si55 2.34, Ge39 2.39, Ge38 2.44", "Ge50": "Cl74 2.18, Cl81 2.21", "Cl83": "Si47 2.08"}, "hirshfeld_charges_e": {"Si47": 0.1, "Ge50": 0.28, "Cl83": -0.03}, "gap_eV": {"r²SCAN+rVV10": 1.61, "HSE06-D3(BJ)": 2.02}, "dipole_e_Å": -1.16}, {"state": "the surface after the step", "is": "a minimum", "lengths_Å": {"Si47–Cl83": 2.08}, "bonded_neighbours_Å": {"Si47": "Cl83 2.08, Si55 2.34, Ge39 2.38, Ge38 2.43", "Cl83": "Si47 2.08"}, "hirshfeld_charges_e": {"Si47": 0.1, "Cl83": -0.04}, "gap_eV": {"r²SCAN+rVV10": 1.61, "HSE06-D3(BJ)": 2.02}, "band_edges_from_the_vacuum_eV": {"r²SCAN+rVV10": {"highest_filled": -6.25, "lowest_empty": -4.64}, "HSE06-D3(BJ)": {"highest_filled": -6.53, "lowest_empty": -4.51}}, "dipole_e_Å": -0.85}, {"state": "the leaving gas", "is": "a molecule of GeCl₂", "bonded_neighbours_Å": {"Ge50": "Cl81 2.18, Cl74 2.19"}, "hirshfeld_charges_e": {"Ge50": 0.36}, "homo_lumo_gap_eV": {"r²SCAN+rVV10": 3.6, "HSE06-D3(BJ)": 4.35}}]}, "structures": {"about": "Positions in Å of the reacting groups and the atoms that hold them, with the vacuum along +z. The minima and saddles are r²SCAN+rVV10's. The slab is periodic in its plane, so two bonded atoms may be printed a cell apart.", "the path's start": "Ge38 10.97 8.30 12.52; Ge39 8.35 11.09 12.70; Si47 9.84 9.77 14.09; Ge50 8.85 9.28 16.26; Si55 11.77 10.71 15.12; Cl74 10.27 8.42 17.64; Cl81 7.01 8.29 16.75; H82 9.66 6.69 15.56; Cl83 8.47 11.29 16.93", "the saddle": "Ge38 10.91 8.36 12.59; Ge39 8.40 11.07 12.63; Si47 9.78 9.87 14.26; Ge50 9.60 8.20 16.31; Si55 11.77 10.71 15.18; Cl74 11.02 8.11 17.93; Cl81 7.79 7.59 17.34; H82 9.80 6.34 15.83; Cl83 8.44 10.60 15.91", "the path's end": "Ge38 10.93 8.30 12.53; Ge39 8.37 11.12 12.57; Si47 9.81 9.87 14.02; Ge50 10.70 7.65 18.22; Si55 11.70 10.71 15.11; Cl74 11.56 7.19 20.17; Cl81 8.66 6.85 18.50; H82 9.74 6.72 15.66; Cl83 8.63 9.45 15.68"}, "notes_on_the_results": {"doubts": ["The layer is crowded, with a Cl of the reacting atom 3.15 Å from another atom's, and the energies include that strain or its relief."]}, "run_times": ["search for the lowest product with the learned potential PET-MAD and D3(BJ), 3 runs (82 to 84 atoms): 192 to 208 s each on 16 vCPUs (AMD EPYC).", "relaxations with the learned potential PET-MAD and D3(BJ) (84 atoms): 190 s on 8 vCPUs (AMD EPYC).", "search for the step's paths with the learned potential PET-MAD and D3(BJ) (84 atoms): 659 s on 16 vCPUs (AMD EPYC).", "starts for a second search with the learned potential PET-MAD and D3(BJ) (84 atoms): 258 s on 8 vCPUs (AMD EPYC).", "searches for saddles and their ends with a learned potential, and not DFT (84 atoms): 28 s on one shared H100.", "single points on a second search's paths with the learned potential PET-MAD and D3(BJ) (84 atoms): 55 s on 4 vCPUs (AMD EPYC).", "first guesses at the step's saddles with the learned potential PET-MAD and D3(BJ) (84 atoms): 174 s on 16 vCPUs (Intel Xeon).", "relaxations with a learned potential, and not DFT (81 atoms): 3 s on one shared H100.", "checks of the proposed structures with the learned potential PET-MAD and D3(BJ) (84 atoms): 29 s on 8 vCPUs (AMD EPYC).", "single points of a molecule or a capped cluster in HSE06-D3(BJ), ωB97M-V, r²SCAN+rVV10, in a triple-zeta basis, in PySCF, 4 runs (21 to 24 atoms): 168 to 330 s each on 16 vCPUs (AMD EPYC).", "single points of a molecule or a capped cluster in HSE06-D3(BJ), ωB97M-V, r²SCAN+rVV10, in a triple-zeta basis, in PySCF (3 atoms): 28 s on 8 vCPUs (AMD EPYC)."]}